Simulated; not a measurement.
{"formula": "PbCeI6", "space_group": "C2/c", "property": "electric field gradients and quadrupole couplings", "method": {"name": "r²SCAN+rVV10", "program": "dft", "known_error": "In our tests on 74 crystals, 83 quadrupole couplings of various elements lay typically 10% from the measured ones, and within 25% four times in five, though small ones can be far off."}, "notes": ["The gradients are for atoms at rest. Vzz is the tensor's principal value of largest size. A coupling is the size of eQVzz/h, for the isotope's tabulated quadrupole moment Q (Stone, IAEA, INDC(NDS)-0833, 2021). A site's number counts its element's sites in the structure's order.", "Spin–orbit coupling is left out, which can move the gradients at and beside Pb, Ce and I. In our tests it moved some heavy elements' by next to nothing, and Bi's in Bi₂Se₃ by over half.", "We haven't compared a gradient at Pb with measurement, so the known error doesn't cover it.", "The remaining notes are on the crystal's structure and ground state.", "r²SCAN leaves the 4f electron of trivalent Ce at the Fermi level, which can make an insulator a metal. A partly filled 4f shell has several states in r²SCAN, and a calculation can end in one that is up to 0.1 eV per atom above the lowest."], "caution": "The crystal's structure or ground state is in some doubt; see the notes after the results.", "structure": {"cell": {"a": 7.726, "b": 13.313, "c": 14.072, "beta": 100.55}, "sites": [["Pb", "4e", 0, 0.0821, 0.25], ["Ce", "4e", 0, 0.4159, 0.25], ["I", "8f", 0.1221, 0.2585, 0.1216], ["I", "8f", 0.1113, 0.4213, 0.6243], ["I", "8f", 0.1396, 0.0874, 0.6209]], "relaxed_in": "r²SCAN+rVV10", "starting_structure": "a guess, made by putting other elements into another crystal's structure, and relaxing or resizing it with learned potentials"}, "values": {"sites": {"Pb": {"Vzz_1e21_V_per_m2": -1.24, "asymmetry": 0.2}, "Ce": {"Vzz_1e21_V_per_m2": 0.63, "asymmetry": 0.21}, "I1": {"Vzz_1e21_V_per_m2": -17.4, "asymmetry": 0.58, "Vzz_axis": "at 90° to its shortest bond (to Ce)", "isotope": "127I", "quadrupole_coupling_size_MHz": 289, "highest_NQR_line_MHz": 81.9}, "I2": {"Vzz_1e21_V_per_m2": -17.7, "asymmetry": 0.63, "Vzz_axis": "at 90° to its shortest bond (to Ce)", "isotope": "127I", "quadrupole_coupling_size_MHz": 294, "highest_NQR_line_MHz": 82.7}, "I3": {"Vzz_1e21_V_per_m2": -17.5, "asymmetry": 0.59, "Vzz_axis": "at 89° to its shortest bond (to Ce)", "isotope": "127I", "quadrupole_coupling_size_MHz": 291, "highest_NQR_line_MHz": 82.6}}}, "ground_state": {"method": "r²SCAN+rVV10", "program": "dft", "energy_above_hull_meV_per_atom": 37, "magnetic_order": "none"}, "notes_on_the_results": {"notes": ["By Löwdin's projections, I1's p orbital along the axis of Vzz holds 1.84 electrons, and the two across it 1.69 each on average; I2's p orbital along the axis of Vzz holds 1.84 electrons, and the two across it 1.68 each on average; I3's p orbital along the axis of Vzz holds 1.84 electrons, and the two across it 1.69 each on average. These counts move charge from anions to cations, so they compare only between sites with like neighbours, and to about 0.03 electron. In our tests an imbalance of under 0.2 electron followed the gradient poorly.", "The remaining notes are on the crystal's structure and ground state.", "Spin–orbit coupling narrows the gap in r²SCAN+rVV10 little, if at all. In our tests on such compounds of Pb, Bi or Po, that gap was typically 20 to 30% narrower than HSE06's, which may itself be too wide.", "Its Ce comes out tetravalent, with no moment, which is doubtful in a compound without N, O, F or Cl: in our tests Ce was trivalent in all 30 such compounds that had a gap and a measured structure, though most of their formulas ask for that. So the real crystal, if it exists, may have moments on Ce, and then a narrower gap or none, whatever the method's usual error."]}, "run_times": {"this_property": ["r²SCAN+rVV10 single point with electric field gradients (16 atoms, 60 k-points): 94 s on 16 vCPUs (Intel Xeon).", "r²SCAN+rVV10 single point (16 atoms, 60 k-points): 86 s on 16 vCPUs (Intel Xeon).", "Together these used 48 vCPU-minutes."]}}